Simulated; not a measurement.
{"formula": "Mg2HgS3", "space_group": "Fdd2", "property": "point defect", "of": {"defect": "Li on Mg's site", "site": ["Mg", "16b", 0.0015, 0.1657, 0.4978]}, "method": {"name": "HSE06 supercell at one k-point, with the atoms held where r²SCAN left them after a search in PBEsol, and corrected for its size", "program": "VASP 6.6.1, with our DFT code for the band gap and the permittivities, and pydefect 0.10.1 for the correction", "known_error": "Only two deep acceptors' levels were checked, which were 0.06 and 0.13 eV deeper than measured; it binds localised holes less deeply than our study in r²SCAN, by up to 2 eV in the widest gaps."}, "notes": ["VASP then ran HSE06 on four of the defect's structures and on the perfect cell, with the atoms held. Those are the states that were stable in r²SCAN or might become so, and the hybrid hasn't tested any other charge. The valence-band top is the perfect cell's highest level, moved by r²SCAN's step from its k-point to the true top, and the gap of 2.7 eV is HSE06's by our DFT code. These values leave out spin–orbit coupling, which hardly changes the ground state's gap.", "This Li has no valence electron left to give once the defect's charge is −1, so at +1 the further holes are on the host's atoms. Only the nearest neighbours are listed, so longer bonds may be left out.", "The remaining notes are on the crystal's structure and ground state.", "The gap in r²SCAN is typically 20 to 30% too narrow, by our tests."], "caution": "Some of these results are doubtful; see the notes after them.", "structure": {"cell": {"a": 8.116, "b": 24.353, "c": 11.504}, "sites": [["Mg", "8a", 0, 0, 0], ["Mg", "8a", 0, 0, 0.4986], ["Mg", "16b", 0.0015, 0.1657, 0.4978], ["Hg", "16b", 0.0004, 0.3312, 0.4989], ["S", "16b", 0, 0.2455, 0.3684], ["S", "16b", 0.0102, 0.0811, 0.875], ["S", "16b", 0.0092, 0.4173, 0.8775]], "relaxed_in": "r²SCAN", "starting_structure": "a calculated one from the Alexandria database"}, "values": {"host_band_gap_eV": 2.75, "stable_charges": [1, -1], "transition_levels": [{"charges": "+1/-1", "above_valence_band_eV": 0.7, "below_conduction_band_eV": 2.05}]}, "ground_state": {"method": "r²SCAN", "program": "our DFT code", "energy_above_hull_meV_per_atom": 34, "magnetic_order": "none"}, "notes_on_the_results": {"notes": ["Charges from +3 to −1 were calculated, in a supercell of 72 atoms whose images lie 11.5 Å apart. There, at one mean-value k-point, away from Γ, VASP relaxed 19 defect structures with PBEsol, and then, with r²SCAN, the best at each charge that the defect held. A relaxation stops, often at its first step in the second functional, once it is predicted to gain under 4 meV more in the first or 8 meV in the second, and that gain is counted. One that runs out of steps may have up to 50 meV left. The size correction (after Kumagai and Oba) uses a static permittivity of 9.1 to 9.9 by axis. Of three sites it is on the one that is lowest at a charge of −1, by 0.00 and 0.00 eV in PBEsol. Its other charges were started only there, and on another site its levels may differ.", "As the Fermi level rises through the gap, the defect's charge goes from +1 to −1. (+1/−1) lies 0.70 eV above the valence-band top and 2.05 eV below the conduction-band bottom. It takes more than one electron at once (negative U), and there the charge 0 lies 0.41 eV higher.", "Counting from the valence-band top, the study from r²SCAN's energies, in the same gap, has (+1/0) at 0.57 eV; (0/−1) at 0.58 eV. That study's energy at a charge of 0 isn't plain r²SCAN's, whose self-interaction tends to spread a carrier. The trapped hole's energy is taken from its orbital, as calculated in the same structure without that carrier.", "At a charge of −1, it has 4 S at 2.42 Å, where Mg had 4 S at 2.45 Å. At a charge of +1, it has 4 S at 2.31 to 2.43 Å, where Mg had 4 S at 2.45 Å, and lies 0.4 Å off the site, and 2 S atoms have moved 0.9 to 1.1 Å off their sites, and two S have formed a bond of 2.12 Å.", "With self-interaction taken out, the study in r²SCAN traps a hole 0.58 eV from the valence-band top, at a charge of 0. Methods can differ by half an eV or more on such a carrier, even on one structure.", "HSE06 often makes so wide a gap too narrow, by a few tenths of an eV or, in the widest, by over 2 eV, so levels may lie further from one edge or both than is given, and one just inside the true gap may be missed."]}, "run_times": {"this_property": ["Our DFT code, r²SCAN single point (24 atoms, 25 k-points): 18 s on 4 vCPUs (AMD EPYC).", "Our DFT code, HSE06 single point (24 atoms, 25 k-points): 1.7 min on 32 vCPUs (AMD EPYC).", "Our DFT code, r²SCAN single point with band energies (24 atoms, 32 k-points, bands at 4 k-points): 32 s on 4 vCPUs (AMD EPYC).", "Our DFT code, r²SCAN DFPT Γ-point phonons, permittivity and Born charges with their ground state (24 atoms, 32 k-points, further k-points of its own for the field's response): 3.4 min on 16 vCPUs (AMD EPYC).", "pydefect, finite-size charge corrections, 29 runs: 2 to 4 s each on 4 vCPUs, summing to 82 s.", "Its runs, timed or not, include those on the perfect crystal, and the semilocal search for the defect's structures."]}}